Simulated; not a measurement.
{"formula": "Cu2NiSiS4", "space_group": "Fmm2", "property": "altermagnetism and spin splitting", "method": {"name": "r²SCAN", "program": "our DFT code", "known_error": "Its classing of a given order agreed with a second analysis for all 137 antiferromagnets in our tests, so it is as sure as the calculated order and structure."}, "notes": ["The remaining notes are on the crystal's structure and ground state.", "r²SCAN can give a metal moments that are too large, or that the real one lacks, and can choose the wrong order."], "caution": "The crystal's structure or ground state is in some doubt; see the notes after the results.", "structure": {"cell": {"a": 7.238, "b": 7.486, "c": 10.273}, "sites": [["Cu", "8b", 0.25, 0.25, 0], ["Ni", "4a", 0, 0, 0.2373], ["Si", "4a", 0, 0, 0.7539], ["S", "8c", 0, 0.2339, 0.6333], ["S", "8d", 0.2446, 0, 0.8735]], "relaxed_in": "r²SCAN", "starting_structure": "a calculated one from the Open Quantum Materials Database"}, "values": {"is_altermagnet": false, "largest_spin_moment_within_a_sphere_μB": 1.28}, "ground_state": {"method": "r²SCAN", "program": "our DFT code", "energy_above_hull_meV_per_atom": 11, "magnetic_order": "antiferromagnetic"}, "repeats": [{"of": "an analysis of altermagnetism", "report": ["VASP calculated it again in r²SCAN, from its magnetic order and with no atom moved. The largest moment in an atom's sphere is 1.29 μB, where it was 1.28.", "Spin symmetry: it isn't an altermagnet, since a translation takes one spin's atoms to the other's, which makes the two spins' bands the same at every k-point. None of the orders that the ground state searched is one.", "VASP made no search of its own for magnetic orders."], "run_times": {"this_calculation": ["VASP, r²SCAN single point (16 atoms, 16 k-points, spin-polarised, light settings): 8.2 min on 4 vCPUs (AMD EPYC).", "VASP, r²SCAN single point (16 atoms, 192 k-points, spin-polarised): 10 min on 16 vCPUs (Intel Xeon).", "Together these used 3.3 vCPU-hours."]}}], "notes_on_the_results": {"notes": ["In the calculated order, spins are opposed in all of the Ni–Ni pairs at 5.21 Å and in all at 6.28 Å. The real crystal's pattern can be another.", "It isn't an altermagnet, since a translation takes one spin's atoms to the other's, which makes the two spins' bands the same at every k-point. None of the orders that were searched is one.", "The remaining notes are on the crystal's structure and ground state.", "The crystal's relaxation began in space group I-42m with 8 atoms in the primitive cell, and didn't keep that symmetry.", "The ground state's bands, in r²SCAN, touch or overlap only slightly, and that functional can close a real gap."]}}